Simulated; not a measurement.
{"formula": "BaCa2F8", "space_group": "C2/m", "property": "relaxed structure and formation energy", "method": {"name": "r²SCAN", "program": "dft", "known_error": "On oxides and halides in our tests, it missed measured formation enthalpies by 0.07 eV per atom and volumes by 1% on average. Its competing phases and elements may have used one too. Put on one zero, their energies agreed within 0.13 meV per atom in nine of ten, but about one magnetic run in fifty ended in another state."}, "notes": ["A learned potential took the relaxation's first steps, and DFT finished it. No distortion of lower symmetry was looked for, except any that an order of spins or orbitals brings, so the crystal may be unstable against one.", "The hull is built from a list of measured and predicted phases of these elements, in the same method. Most of those were relaxed by a learned potential and then loosely by DFT, which in a few left the potential's cell as it was.", "A label such as F1 counts that element's sites, in the structure's order.", "The formation energy is relative to bcc Ba, fcc Ca and F₂ molecules.", "Our list of phases has no other structure of this formula, so none was compared.", "The gap of a halide in r²SCAN is typically 25 to 35% too narrow, by our tests."], "values": {"formation_energy_eV_per_atom": -3.378, "energy_above_hull_meV_per_atom": 87, "cohesive_energy_eV_per_atom": 4.58, "band_gap_eV": 1.35, "gap_is_direct": false, "least_direct_gap_eV": 1.41, "density_g_per_cm3": 3.79, "volume_Å3_per_atom": 14.73, "magnetic_order": "none", "dimensions_of_bonding": 3, "is_polar": false, "nearest_neighbours_Å": {"F–F": 1.48, "Ca–F": 2.18, "Ba–F": 2.69}, "neighbours": {"Ba": "12 F at 2.69 to 3.01 Å [BaF₁₂ cuboctahedron]", "Ca": "8 F (6 at 2.18 to 2.33 and 2 at 2.89 Å)", "F1": "2 Ca at 2.18 Å (152° apart) and 1 Ba at 2.69 Å", "F2": "1 F at 1.48 Å, 2 Ca at 2.89 Å and 1 Ba at 3.01 Å", "F3": "2 Ca at 2.25 and 2.33 Å (100° apart) and 2 Ba at 2.86 and 2.90 Å"}, "shortest_distances_of_other_pairs_Å": {"Ca–Ca": 3.51, "Ba–Ca": 3.85}, "lowest_mixture_of_other_formulas": [{"formula": "CaF2", "space_group": "Fm-3m", "share_of_atoms": 0.545, "formation_energy_eV_per_atom": -4.245, "structure_is_from": "the Materials Project"}, {"formula": "BaF2", "space_group": "Fm-3m", "share_of_atoms": 0.273, "formation_energy_eV_per_atom": -4.183, "structure_is_from": "the Materials Project"}, {"formula": "F2", "space_group": "C2/c", "share_of_atoms": 0.182, "formation_energy_eV_per_atom": -0.048, "structure_is_from": "the Materials Project"}], "energy_above_that_mixture_meV_per_atom": 87}, "structure": {"cell": {"a": 6.823, "b": 11.217, "c": 4.233, "beta": 90.22}, "sites": [["Ba", "2a", 0, 0, 0], ["Ca", "4h", 0, 0.2863, 0.5], ["F", "4g", 0, 0.2399, 0], ["F", "4i", 0.4325, 0, 0.8631], ["F", "8j", 0.2071, 0.1208, 0.4954]], "relaxed_in": "r²SCAN", "before_relaxation": {"source": "a calculated one from the Alexandria database", "space_group": "C2/m", "cell": {"a": 6.965, "b": 11.312, "c": 4.253, "beta": 91.05}, "sites": [["Ba", "2a", 0, 0, 0], ["Ca", "4h", 0, 0.2937, 0.5], ["F", "4g", 0, 0.24, 0], ["F", "4i", 0.4235, 0, 0.8518], ["F", "8j", 0.2035, 0.1222, 0.4929]]}}, "notes_on_the_results": {"notes": ["Through its 12 F, Ba shares faces with 2 Ba and 4 Ca, edges with 4 Ca, and corners with 4 Ca. Through its 8 F, Ca shares faces with 2 Ba, edges with 2 Ba and 3 Ca, and corners with 2 Ba and 2 Ca.", "No moments survive from a start with parallel spins.", "The band gap is indirect, from the zone-boundary point k = (0, 1, 0) to the zone-boundary point k = (0, 0, 0.5). The least direct gap lies at a point near k = (0.26, 0, 0.19). Here k is in the reciprocal axes of the conventional cell."]}, "run_times": {"relaxation_and_ground_state": ["The learned potential PET-MAD, first guess at the structure, which DFT may not use (11 atoms): 16 s on 4 vCPUs (AMD EPYC).", "r²SCAN single point, 2 runs (11 atoms): 16 s (60 k-points, spin-polarised) and 20 s (240 k-points) on 4 vCPUs (AMD EPYC).", "r²SCAN relaxation (11 atoms, 60 k-points, 6 steps): 17 s on 4 vCPUs (AMD EPYC).", "r²SCAN single point with band energies (11 atoms, 60 k-points, bands at 129 k-points): 12 s on 16 vCPUs (AMD EPYC).", "r²SCAN single point with band energies, 2 runs (11 atoms, 60 k-points): 10 s (bands at 10 k-points) and 12 s (bands at 45 k-points) on 4 vCPUs (AMD EPYC).", "Together these used 9.3 vCPU-minutes."]}}